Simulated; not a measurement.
{"material": "amorphous SiSnO₄ on GaN", "family": "amorphous insulators on GaN and silicon carbide", "design": {"channel": "GaN", "host": "Sn", "guest": "Si", "share": 0.5, "nitrogen": 0}, "what": "one periodic stack of amorphous SiSnO₄ and GaN(0001), with two interfaces", "formula": "Ga120Sn20H18N120O89Si20", "method": "Quenched from the melt with the learned potential PET-MAD, and partly relaxed in r²SCAN with the channel's inner planes held. The barriers use this stack's line-up, HSE06 edges for the channel, and dielectric-dependent PBE0 edges for the vibrating glass. The channel is two mirrored halves, whose backs are capped with hydrogen and face each other across a gap.", "check_against_measurements": {"summary": "Barriers for holes were compared with 18 photoemission values from three groups, mostly of simple oxides on GaN. A change of insulator within one group's values was 0.63 eV off, against 1.03 eV for predicting no change, but among the metal oxides alone it was hardly better than predicting no change. Barriers for electrons failed the same check (1.6 eV off, no better than no change), and oxynitrides, the interface's own dipole and the other properties are unchecked.", "properties": {"barrier for holes": {"bar": "missed, with an error in a change of 0.63 eV, where 0.5 was allowed and predicting no change gives 1.03", "least_change_taken_as_resolved": "0.65 eV"}}, "failed": {"barrier for electrons": "an error in a change of 1.63 eV, against a bar of 0.50 and 1.60 for predicting no change"}}, "caveats": ["The hybrid's gaps of these glasses can miss those of real films by about 2 eV either way. Silica's is 9.9 eV against a measured 8.9 (Afanas'ev and Stesmans, 2000), and MgO's barriers on GaN are 2.3 eV for holes and 0.1 for electrons, against a measured 1.2 and 2.8 (Supardan and colleagues, 2019)."], "caution": "Some of these results are doubtful; see the notes after them.", "against_photoemission": "This very pair wasn't compared. In the check's SiO₂ on GaN, the barrier for holes is within 0.1 eV of the median of 2 series of measurements (whose values span 1.2 eV). This design may miss by another amount.", "quench_ps": 13.8, "barriers_ev": {"electrons": 0.403, "holes": 2.002}, "r2scan_gap_at_one_k_point_ev": 2.131, "largest_force_left_ev_angstrom": 1.026, "structure_from_learned_potential": {"lattice_angstrom": [[9.567, 5.524, 0.0], [-9.567, 5.524, 0.0], [0.0, 0.0, 48.578]], "sites_fractional": [["Ga", 0.9983, 0.4988, 0.5781], ["Ga", 0.1695, 0.8373, 0.5784], ["Ga", 0.0017, 0.002, 0.5786], ["Ga", 0.1641, 0.3324, 0.5761], ["Ga", 0.3352, 0.6701, 0.5756], ["Ga", 0.3301, 0.1687, 0.579], ["Ga", 0.4983, 0.4991, 0.5775], ["Ga", 0.6652, 0.8297, 0.5737], ["Ga", 0.4973, 0.9992, 0.5759], ["Ga", 0.6625, 0.3312, 0.5796], ["Ga", 0.8323, 0.6653, 0.5778], ["Ga", 0.8275, 0.1601, 0.5789], ["N", 0.1659, 0.6689, 0.5645], ["N", 0.3339, 0.0057, 0.5644], ["N", 0.1671, 0.1678, 0.564], ["N", 0.3336, 0.5013, 0.5639], ["N", 0.4988, 0.8325, 0.5622], ["N", 0.4965, 0.332, 0.565], ["N", 0.6645, 0.6627, 0.5634], ["N", 0.8349, 0.9984, 0.5642], ["N", 0.6656, 0.1671, 0.5646], ["N", 0.8313, 0.4963, 0.5653], ["N", 0.0012, 0.8345, 0.5653], ["N", 0.9929, 0.328, 0.5647], ["Ga", 0.1661, 0.6672, 0.5244], ["Ga", 0.3333, 0.0012, 0.5243], ["Ga", 0.1672, 0.1666, 0.5242], ["Ga", 0.334, 0.5002, 0.524], ["Ga", 0.4994, 0.8331, 0.523], ["Ga", 0.4995, 0.3326, 0.5247], ["Ga", 0.6664, 0.6654, 0.5237], ["Ga", 0.8348, 0.001, 0.5242], ["Ga", 0.6672, 0.1675, 0.5246], ["Ga", 0.8328, 0.4989, 0.5249], ["Ga", 0.0002, 0.8337, 0.5249], ["Ga", 0.9983, 0.3323, 0.5246], ["N", 0.0, 0.5, 0.5109], ["N", 0.1667, 0.8333, 0.5109], ["N", 0.0, 0.0, 0.5109], ["N", 0.1667, 0.3333, 0.5109], ["N", 0.3333, 0.6667, 0.5109], ["N", 0.3333, 0.1667, 0.5109], ["N", 0.5, 0.5, 0.5109], ["N", 0.6667, 0.8333, 0.5109], ["N", 0.5, 0.0, 0.5109], ["N", 0.6667, 0.3333, 0.5109], ["N", 0.8333, 0.6667, 0.5109], ["N", 0.8333, 0.1667, 0.5109], ["Ga", 0.0, 0.5, 0.4707], ["Ga", 0.1667, 0.8333, 0.4707], ["Ga", 0.0, 0.0, 0.4707], ["Ga", 0.1667, 0.3333, 0.4707], ["Ga", 0.3333, 0.6667, 0.4707], ["Ga", 0.3333, 0.1667, 0.4707], ["Ga", 0.5, 0.5, 0.4707], ["Ga", 0.6667, 0.8333, 0.4707], ["Ga", 0.5, 0.0, 0.4707], ["Ga", 0.6667, 0.3333, 0.4707], ["Ga", 0.8333, 0.6667, 0.4707], ["Ga", 0.8333, 0.1667, 0.4707], ["N", 0.1667, 0.6667, 0.4575], ["N", 0.3333, 1.0, 0.4575], ["N", 0.1667, 0.1667, 0.4575], ["N", 0.3333, 0.5, 0.4575], ["N", 0.5, 0.8333, 0.4575], ["N", 0.5, 0.3333, 0.4575], ["N", 0.6667, 0.6667, 0.4575], ["N", 0.8333, 1.0, 0.4575], ["N", 0.6667, 0.1667, 0.4575], ["N", 0.8333, 0.5, 0.4575], ["N", 0.0, 0.8333, 0.4575], ["N", 1.0, 0.3333, 0.4575], ["Ga", 0.1667, 0.6667, 0.4172], ["Ga", 0.3333, 1.0, 0.4172], ["Ga", 0.1667, 0.1667, 0.4172], ["Ga", 0.3333, 0.5, 0.4172], ["Ga", 0.5, 0.8333, 0.4172], ["Ga", 0.5, 0.3333, 0.4172], ["Ga", 0.6667, 0.6667, 0.4172], ["Ga", 0.8333, 1.0, 0.4172], ["Ga", 0.6667, 0.1667, 0.4172], ["Ga", 0.8333, 0.5, 0.4172], ["Ga", 0.0, 0.8333, 0.4172], ["Ga", 1.0, 0.3333, 0.4172], ["N", 0.0, 0.5, 0.404], ["N", 0.1667, 0.8333, 0.404], ["N", 0.0, 0.0, 0.404], ["N", 0.1667, 0.3333, 0.404], ["N", 0.3333, 0.6667, 0.404], ["N", 0.3333, 0.1667, 0.404], ["N", 0.5, 0.5, 0.404], ["N", 0.6667, 0.8333, 0.404], ["N", 0.5, 0.0, 0.404], ["N", 0.6667, 0.3333, 0.404], ["N", 0.8333, 0.6667, 0.404], ["N", 0.8333, 0.1667, 0.404], ["Ga", 0.0, 0.5, 0.3637], ["Ga", 0.1667, 0.8333, 0.3637], ["Ga", 0.0, 0.0, 0.3637], ["Ga", 0.1667, 0.3333, 0.3637], ["Ga", 0.3333, 0.6667, 0.3637], ["Ga", 0.3333, 0.1667, 0.3637], ["Ga", 0.5, 0.5, 0.3637], ["Ga", 0.6667, 0.8333, 0.3637], ["Ga", 0.5, 0.0, 0.3637], ["Ga", 0.6667, 0.3333, 0.3637], ["Ga", 0.8333, 0.6667, 0.3637], ["Ga", 0.8333, 0.1667, 0.3637], ["N", 0.1667, 0.6667, 0.3505], ["N", 0.3333, 1.0, 0.3505], ["N", 0.1667, 0.1667, 0.3505], ["N", 0.3333, 0.5, 0.3505], ["N", 0.5, 0.8333, 0.3505], ["N", 0.5, 0.3333, 0.3505], ["N", 0.6667, 0.6667, 0.3505], ["N", 0.8333, 1.0, 0.3505], ["N", 0.6667, 0.1667, 0.3505], ["N", 0.8333, 0.5, 0.3505], ["N", 0.0, 0.8333, 0.3505], ["N", 1.0, 0.3333, 0.3505], ["H", 0.3333, 1.0, 0.3296], ["H", 0.1667, 0.1667, 0.3296], ["H", 0.3333, 0.5, 0.3296], ["H", 0.5, 0.8333, 0.3296], ["H", 0.6667, 0.6667, 0.3296], ["H", 0.6667, 0.1667, 0.3296], ["H", 0.8333, 0.5, 0.3296], ["H", 0.0, 0.8333, 0.3296], ["H", 1.0, 0.3333, 0.3296], ["Ga", 0.0041, 0.5026, 0.9993], ["Ga", 0.1691, 0.8366, 0.9994], ["Ga", 0.001, 0.0001, 0.006], ["Ga", 0.1697, 0.3341, 0.996], ["Ga", 0.3292, 0.6603, 0.0022], ["Ga", 0.3378, 0.1703, 0.9971], ["Ga", 0.4992, 0.4992, 0.9986], ["Ga", 0.6618, 0.8302, 0.0014], ["Ga", 0.513, 0.0079, 0.0011], ["Ga", 0.6726, 0.3418, 0.0009], ["Ga", 0.8404, 0.6721, 0.0022], ["Ga", 0.8286, 0.158, 0.9945], ["N", 0.1659, 0.6707, 0.0138], ["N", 0.3393, 0.0036, 0.0111], ["N", 0.1722, 0.1713, 0.013], ["N", 0.3339, 0.4935, 0.0133], ["N", 0.4959, 0.8303, 0.0139], ["N", 0.5015, 0.3364, 0.0124], ["N", 0.6671, 0.665, 0.0121], ["N", 0.8282, 0.9967, 0.0134], ["N", 0.6764, 0.1794, 0.0141], ["N", 0.84, 0.5062, 0.0145], ["N", 0.0054, 0.8346, 0.0152], ["N", 0.0017, 0.332, 0.0101], ["Ga", 0.1655, 0.6669, 0.0535], ["Ga", 0.3342, 0.001, 0.0525], ["Ga", 0.1699, 0.17, 0.0532], ["Ga", 0.3328, 0.4977, 0.0532], ["Ga", 0.4989, 0.8329, 0.0538], ["Ga", 0.5002, 0.3337, 0.0528], ["Ga", 0.6661, 0.6657, 0.0533], ["Ga", 0.8314, 0.0007, 0.0536], ["Ga", 0.6694, 0.1693, 0.0534], ["Ga", 0.8345, 0.5001, 0.0538], ["Ga", 0.0011, 0.8325, 0.0547], ["Ga", 0.0002, 0.3325, 0.0515], ["N", 0.0, 0.5, 0.0666], ["N", 0.1667, 0.8333, 0.0666], ["N", 0.0, 0.0, 0.0666], ["N", 0.1667, 0.3333, 0.0666], ["N", 0.3333, 0.6667, 0.0666], ["N", 0.3333, 0.1667, 0.0666], ["N", 0.5, 0.5, 0.0666], ["N", 0.6667, 0.8333, 0.0666], ["N", 0.5, 0.0, 0.0666], ["N", 0.6667, 0.3333, 0.0666], ["N", 0.8333, 0.6667, 0.0666], ["N", 0.8333, 0.1667, 0.0666], ["Ga", 0.0, 0.5, 0.1069], ["Ga", 0.1667, 0.8333, 0.1069], ["Ga", 0.0, 0.0, 0.1069], ["Ga", 0.1667, 0.3333, 0.1069], ["Ga", 0.3333, 0.6667, 0.1069], ["Ga", 0.3333, 0.1667, 0.1069], ["Ga", 0.5, 0.5, 0.1069], ["Ga", 0.6667, 0.8333, 0.1069], ["Ga", 0.5, 0.0, 0.1069], ["Ga", 0.6667, 0.3333, 0.1069], ["Ga", 0.8333, 0.6667, 0.1069], ["Ga", 0.8333, 0.1667, 0.1069], ["N", 0.1667, 0.6667, 0.1201], ["N", 0.3333, 1.0, 0.1201], ["N", 0.1667, 0.1667, 0.1201], ["N", 0.3333, 0.5, 0.1201], ["N", 0.5, 0.8333, 0.1201], ["N", 0.5, 0.3333, 0.1201], ["N", 0.6667, 0.6667, 0.1201], ["N", 0.8333, 1.0, 0.1201], ["N", 0.6667, 0.1667, 0.1201], ["N", 0.8333, 0.5, 0.1201], ["N", 0.0, 0.8333, 0.1201], ["N", 1.0, 0.3333, 0.1201], ["Ga", 0.1667, 0.6667, 0.1604], ["Ga", 0.3333, 1.0, 0.1604], ["Ga", 0.1667, 0.1667, 0.1604], ["Ga", 0.3333, 0.5, 0.1604], ["Ga", 0.5, 0.8333, 0.1604], ["Ga", 0.5, 0.3333, 0.1604], ["Ga", 0.6667, 0.6667, 0.1604], ["Ga", 0.8333, 1.0, 0.1604], ["Ga", 0.6667, 0.1667, 0.1604], ["Ga", 0.8333, 0.5, 0.1604], ["Ga", 0.0, 0.8333, 0.1604], ["Ga", 1.0, 0.3333, 0.1604], ["N", 0.0, 0.5, 0.1736], ["N", 0.1667, 0.8333, 0.1736], ["N", 0.0, 0.0, 0.1736], ["N", 0.1667, 0.3333, 0.1736], ["N", 0.3333, 0.6667, 0.1736], ["N", 0.3333, 0.1667, 0.1736], ["N", 0.5, 0.5, 0.1736], ["N", 0.6667, 0.8333, 0.1736], ["N", 0.5, 0.0, 0.1736], ["N", 0.6667, 0.3333, 0.1736], ["N", 0.8333, 0.6667, 0.1736], ["N", 0.8333, 0.1667, 0.1736], ["Ga", 0.0, 0.5, 0.2139], ["Ga", 0.1667, 0.8333, 0.2139], ["Ga", 0.0, 0.0, 0.2139], ["Ga", 0.1667, 0.3333, 0.2139], ["Ga", 0.3333, 0.6667, 0.2139], ["Ga", 0.3333, 0.1667, 0.2139], ["Ga", 0.5, 0.5, 0.2139], ["Ga", 0.6667, 0.8333, 0.2139], ["Ga", 0.5, 0.0, 0.2139], ["Ga", 0.6667, 0.3333, 0.2139], ["Ga", 0.8333, 0.6667, 0.2139], ["Ga", 0.8333, 0.1667, 0.2139], ["N", 0.1667, 0.6667, 0.227], ["N", 0.3333, 1.0, 0.227], ["N", 0.1667, 0.1667, 0.227], ["N", 0.3333, 0.5, 0.227], ["N", 0.5, 0.8333, 0.227], ["N", 0.5, 0.3333, 0.227], ["N", 0.6667, 0.6667, 0.227], ["N", 0.8333, 1.0, 0.227], ["N", 0.6667, 0.1667, 0.227], ["N", 0.8333, 0.5, 0.227], ["N", 0.0, 0.8333, 0.227], ["N", 1.0, 0.3333, 0.227], ["H", 0.3333, 1.0, 0.248], ["H", 0.1667, 0.1667, 0.248], ["H", 0.3333, 0.5, 0.248], ["H", 0.5, 0.8333, 0.248], ["H", 0.6667, 0.6667, 0.248], ["H", 0.6667, 0.1667, 0.248], ["H", 0.8333, 0.5, 0.248], ["H", 0.0, 0.8333, 0.248], ["H", 1.0, 0.3333, 0.248], ["O", 0.5943, 0.9167, 0.6561], ["O", 0.3512, 0.7664, 0.8076], ["O", 0.3116, 0.1919, 0.6195], ["Si", 0.9628, 0.3852, 0.7314], ["O", 0.1776, 0.2731, 0.9563], ["O", 0.8199, 0.8378, 0.6564], ["O", 0.497, 0.9506, 0.6121], ["O", 0.2889, 0.0102, 0.7035], ["Sn", 0.7633, 0.7397, 0.8474], ["O", 0.8494, 0.6501, 0.7641], ["O", 0.9813, 0.5226, 0.9615], ["O", 0.5074, 0.651, 0.6637], ["Si", 0.5529, 0.6565, 0.9395], ["O", 0.1478, 0.5996, 0.9108], ["Sn", 0.0303, 0.123, 0.7584], ["O", 0.0771, 0.5475, 0.7915], ["O", 0.9813, 0.5403, 0.7349], ["O", 0.6077, 0.7909, 0.9624], ["O", 0.0343, 0.5041, 0.6152], ["O", 0.2615, 0.5843, 0.9685], ["O", 0.8305, 0.9518, 0.7558], ["O", 0.8868, 0.9591, 0.8333], ["O", 0.2139, 0.8825, 0.6144], ["O", 0.2303, 0.3632, 0.8009], ["O", 0.5318, 0.0126, 0.8787], ["Sn", 0.7787, 0.9491, 0.6805], ["O", 0.5473, 0.4055, 0.9125], ["Sn", 0.01, 0.6099, 0.8873], ["O", 0.4407, 0.5948, 0.8237], ["O", 0.315, 0.6442, 0.6147], ["O", 0.8344, 0.4869, 0.8254], ["Si", 0.3237, 0.2328, 0.8669], ["O", 0.6991, 0.3974, 0.9646], ["O", 0.6412, 0.0367, 0.9723], ["O", 0.1169, 0.807, 0.7541], ["O", 0.6364, 0.5182, 0.6651], ["O", 0.2539, 0.7874, 0.6615], ["Sn", 0.6497, 0.6067, 0.7711], ["Si", 0.6915, 0.1341, 0.7127], ["O", 0.2103, 0.5167, 0.6575], ["Si", 0.8276, 0.3635, 0.8452], ["O", 0.6136, 0.5241, 0.7328], ["O", 0.3478, 0.4633, 0.7067], ["Si", 0.1673, 0.4945, 0.6247], ["O", 0.9544, 0.7677, 0.8407], ["O", 0.7014, 0.8156, 0.8759], ["O", 0.6227, 0.2956, 0.6163], ["Sn", 0.4729, 0.9686, 0.7996], ["O", 0.1717, 0.3617, 0.6132], ["Si", 0.1929, 0.9246, 0.7772], ["O", 0.4142, 0.8719, 0.9495], ["O", 0.6707, 0.234, 0.8462], ["Sn", 0.6794, 0.6753, 0.6361], ["O", 0.413, 0.0496, 0.655], ["Si", 0.4362, 0.7342, 0.831], ["O", 0.6593, 0.9601, 0.9199], ["O", 0.7776, 0.1232, 0.6867], ["Sn", 0.049, 0.3606, 0.7995], ["Si", 0.5785, 0.9208, 0.9481], ["O", 0.3814, 0.3523, 0.8427], ["O", 0.876, 0.418, 0.8764], ["Sn", 0.5509, 0.8481, 0.8872], ["O", 0.6618, 0.0412, 0.7845], ["Sn", 0.029, 0.6441, 0.8199], ["O", 0.9301, 0.3106, 0.8323], ["Sn", 0.0926, 0.9647, 0.7045], ["O", 0.5024, 0.4466, 0.7922], ["Si", 0.8402, 0.5232, 0.9524], ["O", 0.961, 0.0333, 0.6992], ["O", 0.1153, 0.0204, 0.7847], ["Sn", 0.7622, 0.9546, 0.8026], ["Si", 0.676, 0.8725, 0.7399], ["O", 0.4305, 0.2652, 0.6767], ["Si", 0.1566, 0.1123, 0.6369], ["O", 0.4765, 0.5096, 0.9583], ["O", 0.6434, 0.8213, 0.6122], ["O", 0.0328, 0.3748, 0.7029], ["O", 0.8173, 0.6575, 0.6144], ["O", 0.6704, 0.7958, 0.7096], ["Si", 0.3864, 0.4352, 0.8146], ["O", 0.6897, 0.669, 0.9242], ["O", 0.4265, 0.0469, 0.8308], ["Sn", 0.1823, 0.3659, 0.6847], ["O", 0.4571, 0.6823, 0.9183], ["Si", 0.6393, 0.9648, 0.6239], ["O", 0.5118, 0.5005, 0.6162], ["O", 0.5616, 0.1491, 0.7022], ["O", 0.5936, 0.8763, 0.8283], ["O", 0.7962, 0.2711, 0.7304], ["O", 0.5828, 0.7468, 0.7605], ["Sn", 0.3935, 0.7341, 0.6528], ["Si", 0.9689, 0.6809, 0.7413], ["Sn", 0.5096, 0.3416, 0.6396], ["O", 0.1642, 0.122, 0.7333], ["O", 0.1523, 0.9811, 0.6564], ["O", 0.4414, 0.1909, 0.8735], ["O", 0.1841, 0.0985, 0.8545], ["Si", 0.423, 0.1184, 0.6858], ["O", 0.8652, 0.6808, 0.963], ["Si", 0.5195, 0.1181, 0.8582], ["O", 0.3684, 0.182, 0.9599], ["Sn", 0.2288, 0.7006, 0.9434], ["O", 0.3952, 0.7258, 0.8629], ["O", 0.729, 0.5816, 0.8736], ["Sn", 0.3687, 0.313, 0.933], ["Sn", 0.0709, 0.9681, 0.827], ["O", 0.9663, 0.7618, 0.7128], ["O", 0.9108, 0.1564, 0.9607], ["O", 0.0297, 0.7887, 0.9026], ["O", 0.1532, 0.2154, 0.6601], ["Sn", 0.551, 0.5637, 0.6988], ["O", 0.1514, 0.8485, 0.8077], ["O", 0.0241, 0.0402, 0.9216], ["Sn", 0.0117, 0.8614, 0.9376], ["O", 0.1528, 0.8243, 0.96], ["O", 0.6334, 0.9869, 0.7299], ["Si", 0.2595, 0.9209, 0.6455], ["O", 0.0332, 0.0461, 0.6151], ["O", 0.78, 0.1029, 0.6156], ["Si", 0.6888, 0.5438, 0.9053], ["O", 0.3581, 0.0057, 0.7728], ["O", 0.0316, 0.3268, 0.7552], ["O", 0.9573, 0.1442, 0.7939], ["O", 0.8241, 0.5322, 0.919], ["O", 0.7265, 0.7408, 0.8052], ["O", 0.1246, 0.6617, 0.8542], ["O", 0.0154, 0.9896, 0.9687], ["Si", 0.0272, 0.1245, 0.9494], ["O", 0.2791, 0.2737, 0.8962]]}, "structure_after_r2scan": {"lattice_angstrom": [[9.567, 5.524, 0.0], [-9.567, 5.524, 0.0], [0.0, 0.0, 48.578]], "sites_fractional": [["Ga", 0.0002, 0.497, 0.5783], ["Ga", 0.1706, 0.8346, 0.5782], ["Ga", 0.0028, 0.9999, 0.5784], ["Ga", 0.1652, 0.3307, 0.576], ["Ga", 0.3358, 0.6678, 0.5756], ["Ga", 0.3314, 0.1663, 0.5786], ["Ga", 0.4988, 0.4966, 0.5775], ["Ga", 0.6664, 0.8275, 0.5737], ["Ga", 0.4988, 0.9965, 0.5765], ["Ga", 0.664, 0.329, 0.5794], ["Ga", 0.8338, 0.663, 0.5776], ["Ga", 0.829, 0.1583, 0.5789], ["N", 0.1671, 0.6667, 0.5644], ["N", 0.3357, 0.0035, 0.5645], ["N", 0.1681, 0.1662, 0.564], ["N", 0.3345, 0.4995, 0.5638], ["N", 0.4998, 0.8302, 0.5624], ["N", 0.4978, 0.3302, 0.5649], ["N", 0.6652, 0.6604, 0.5635], ["N", 0.8358, 0.9965, 0.5641], ["N", 0.6666, 0.1645, 0.5648], ["N", 0.833, 0.4943, 0.5653], ["N", 0.0025, 0.8325, 0.5653], ["N", 0.9941, 0.3263, 0.5648], ["Ga", 0.1663, 0.6669, 0.5243], ["Ga", 0.3337, 0.001, 0.5243], ["Ga", 0.1672, 0.1665, 0.5241], ["Ga", 0.3341, 0.5001, 0.5239], ["Ga", 0.4995, 0.833, 0.523], ["Ga", 0.4996, 0.3325, 0.5246], ["Ga", 0.6664, 0.6651, 0.5237], ["Ga", 0.8348, 0.0008, 0.5241], ["Ga", 0.6672, 0.167, 0.5247], ["Ga", 0.8331, 0.4987, 0.5249], ["Ga", 0.0004, 0.8335, 0.5248], ["Ga", 0.9984, 0.3321, 0.5246], ["N", 0.0, 0.5, 0.5109], ["N", 0.1667, 0.8333, 0.5109], ["N", 0.0, 0.0, 0.5109], ["N", 0.1667, 0.3333, 0.5109], ["N", 0.3333, 0.6667, 0.5109], ["N", 0.3333, 0.1667, 0.5109], ["N", 0.5, 0.5, 0.5109], ["N", 0.6667, 0.8333, 0.5109], ["N", 0.5, 0.0, 0.5109], ["N", 0.6667, 0.3333, 0.5109], ["N", 0.8333, 0.6667, 0.5109], ["N", 0.8333, 0.1667, 0.5109], ["Ga", 0.0, 0.5, 0.4707], ["Ga", 0.1667, 0.8333, 0.4707], ["Ga", 0.0, 0.0, 0.4707], ["Ga", 0.1667, 0.3333, 0.4707], ["Ga", 0.3333, 0.6667, 0.4707], ["Ga", 0.3333, 0.1667, 0.4707], ["Ga", 0.5, 0.5, 0.4707], ["Ga", 0.6667, 0.8333, 0.4707], ["Ga", 0.5, 0.0, 0.4707], ["Ga", 0.6667, 0.3333, 0.4707], ["Ga", 0.8333, 0.6667, 0.4707], ["Ga", 0.8333, 0.1667, 0.4707], ["N", 0.1667, 0.6667, 0.4575], ["N", 0.3333, 1.0, 0.4575], ["N", 0.1667, 0.1667, 0.4575], ["N", 0.3333, 0.5, 0.4575], ["N", 0.5, 0.8333, 0.4575], ["N", 0.5, 0.3333, 0.4575], ["N", 0.6667, 0.6667, 0.4575], ["N", 0.8333, 1.0, 0.4575], ["N", 0.6667, 0.1667, 0.4575], ["N", 0.8333, 0.5, 0.4575], ["N", 0.0, 0.8333, 0.4575], ["N", 1.0, 0.3333, 0.4575], ["Ga", 0.1667, 0.6667, 0.4172], ["Ga", 0.3333, 1.0, 0.4172], ["Ga", 0.1667, 0.1667, 0.4172], ["Ga", 0.3333, 0.5, 0.4172], ["Ga", 0.5, 0.8333, 0.4172], ["Ga", 0.5, 0.3333, 0.4172], ["Ga", 0.6667, 0.6667, 0.4172], ["Ga", 0.8333, 1.0, 0.4172], ["Ga", 0.6667, 0.1667, 0.4172], ["Ga", 0.8333, 0.5, 0.4172], ["Ga", 0.0, 0.8333, 0.4172], ["Ga", 1.0, 0.3333, 0.4172], ["N", 0.0, 0.5, 0.404], ["N", 0.1667, 0.8333, 0.404], ["N", 0.0, 0.0, 0.404], ["N", 0.1667, 0.3333, 0.404], ["N", 0.3333, 0.6667, 0.404], ["N", 0.3333, 0.1667, 0.404], ["N", 0.5, 0.5, 0.404], ["N", 0.6667, 0.8333, 0.404], ["N", 0.5, 0.0, 0.404], ["N", 0.6667, 0.3333, 0.404], ["N", 0.8333, 0.6667, 0.404], ["N", 0.8333, 0.1667, 0.404], ["Ga", 0.0, 0.5, 0.3637], ["Ga", 0.1667, 0.8333, 0.3637], ["Ga", 0.0, 0.0, 0.3637], ["Ga", 0.1667, 0.3333, 0.3637], ["Ga", 0.3333, 0.6667, 0.3637], ["Ga", 0.3333, 0.1667, 0.3637], ["Ga", 0.5, 0.5, 0.3637], ["Ga", 0.6667, 0.8333, 0.3637], ["Ga", 0.5, 0.0, 0.3637], ["Ga", 0.6667, 0.3333, 0.3637], ["Ga", 0.8333, 0.6667, 0.3637], ["Ga", 0.8333, 0.1667, 0.3637], ["N", 0.1667, 0.6667, 0.3505], ["N", 0.3333, 1.0, 0.3505], ["N", 0.1667, 0.1667, 0.3505], ["N", 0.3333, 0.5, 0.3505], ["N", 0.5, 0.8333, 0.3505], ["N", 0.5, 0.3333, 0.3505], ["N", 0.6667, 0.6667, 0.3505], ["N", 0.8333, 1.0, 0.3505], ["N", 0.6667, 0.1667, 0.3505], ["N", 0.8333, 0.5, 0.3505], ["N", 0.0, 0.8333, 0.3505], ["N", 1.0, 0.3333, 0.3505], ["H", 0.3333, 1.0, 0.3296], ["H", 0.1667, 0.1667, 0.3296], ["H", 0.3333, 0.5, 0.3296], ["H", 0.5, 0.8333, 0.3296], ["H", 0.6667, 0.6667, 0.3296], ["H", 0.6667, 0.1667, 0.3296], ["H", 0.8333, 0.5, 0.3296], ["H", 0.0, 0.8333, 0.3296], ["H", 1.0, 0.3333, 0.3296], ["Ga", 0.9987, 0.4996, 0.0002], ["Ga", 0.167, 0.8381, 0.9988], ["Ga", 0.0006, 0.0045, 0.0052], ["Ga", 0.1697, 0.3534, 0.9961], ["Ga", 0.3274, 0.6643, 0.9999], ["Ga", 0.3327, 0.1708, 0.9971], ["Ga", 0.4976, 0.4993, 0.9998], ["Ga", 0.6594, 0.8295, 0.0013], ["Ga", 0.5078, 0.0053, 0.0025], ["Ga", 0.6673, 0.3371, 0.0016], ["Ga", 0.8382, 0.6711, 0.0026], ["Ga", 0.8281, 0.1584, 0.9957], ["N", 0.1629, 0.6713, 0.013], ["N", 0.3354, 0.0042, 0.0114], ["N", 0.17, 0.1796, 0.0119], ["N", 0.3366, 0.5022, 0.0141], ["N", 0.4958, 0.8298, 0.0146], ["N", 0.498, 0.3342, 0.0127], ["N", 0.6669, 0.6663, 0.0126], ["N", 0.8258, 0.9957, 0.0133], ["N", 0.675, 0.1758, 0.014], ["N", 0.836, 0.5041, 0.0145], ["N", 0.0038, 0.8369, 0.0147], ["N", 0.9963, 0.3316, 0.0115], ["Ga", 0.166, 0.6672, 0.0531], ["Ga", 0.3332, 0.0008, 0.0527], ["Ga", 0.1697, 0.1713, 0.0525], ["Ga", 0.3329, 0.4994, 0.0535], ["Ga", 0.4988, 0.832, 0.054], ["Ga", 0.4994, 0.3335, 0.053], ["Ga", 0.6658, 0.6662, 0.0535], ["Ga", 0.831, 0.0004, 0.0536], ["Ga", 0.6695, 0.1689, 0.0535], ["Ga", 0.8342, 0.5001, 0.054], ["Ga", 0.001, 0.833, 0.0544], ["Ga", 0.9998, 0.3324, 0.0521], ["N", 0.0, 0.5, 0.0666], ["N", 0.1667, 0.8333, 0.0666], ["N", 0.0, 0.0, 0.0666], ["N", 0.1667, 0.3333, 0.0666], ["N", 0.3333, 0.6667, 0.0666], ["N", 0.3333, 0.1667, 0.0666], ["N", 0.5, 0.5, 0.0666], ["N", 0.6667, 0.8333, 0.0666], ["N", 0.5, 0.0, 0.0666], ["N", 0.6667, 0.3333, 0.0666], ["N", 0.8333, 0.6667, 0.0666], ["N", 0.8333, 0.1667, 0.0666], ["Ga", 0.0, 0.5, 0.1069], ["Ga", 0.1667, 0.8333, 0.1069], ["Ga", 0.0, 0.0, 0.1069], ["Ga", 0.1667, 0.3333, 0.1069], ["Ga", 0.3333, 0.6667, 0.1069], ["Ga", 0.3333, 0.1667, 0.1069], ["Ga", 0.5, 0.5, 0.1069], ["Ga", 0.6667, 0.8333, 0.1069], ["Ga", 0.5, 0.0, 0.1069], ["Ga", 0.6667, 0.3333, 0.1069], ["Ga", 0.8333, 0.6667, 0.1069], ["Ga", 0.8333, 0.1667, 0.1069], ["N", 0.1667, 0.6667, 0.1201], ["N", 0.3333, 1.0, 0.1201], ["N", 0.1667, 0.1667, 0.1201], ["N", 0.3333, 0.5, 0.1201], ["N", 0.5, 0.8333, 0.1201], ["N", 0.5, 0.3333, 0.1201], ["N", 0.6667, 0.6667, 0.1201], ["N", 0.8333, 1.0, 0.1201], ["N", 0.6667, 0.1667, 0.1201], ["N", 0.8333, 0.5, 0.1201], ["N", 0.0, 0.8333, 0.1201], ["N", 1.0, 0.3333, 0.1201], ["Ga", 0.1667, 0.6667, 0.1604], ["Ga", 0.3333, 1.0, 0.1604], ["Ga", 0.1667, 0.1667, 0.1604], ["Ga", 0.3333, 0.5, 0.1604], ["Ga", 0.5, 0.8333, 0.1604], ["Ga", 0.5, 0.3333, 0.1604], ["Ga", 0.6667, 0.6667, 0.1604], ["Ga", 0.8333, 1.0, 0.1604], ["Ga", 0.6667, 0.1667, 0.1604], ["Ga", 0.8333, 0.5, 0.1604], ["Ga", 0.0, 0.8333, 0.1604], ["Ga", 1.0, 0.3333, 0.1604], ["N", 0.0, 0.5, 0.1736], ["N", 0.1667, 0.8333, 0.1736], ["N", 0.0, 0.0, 0.1736], ["N", 0.1667, 0.3333, 0.1736], ["N", 0.3333, 0.6667, 0.1736], ["N", 0.3333, 0.1667, 0.1736], ["N", 0.5, 0.5, 0.1736], ["N", 0.6667, 0.8333, 0.1736], ["N", 0.5, 0.0, 0.1736], ["N", 0.6667, 0.3333, 0.1736], ["N", 0.8333, 0.6667, 0.1736], ["N", 0.8333, 0.1667, 0.1736], ["Ga", 0.0, 0.5, 0.2139], ["Ga", 0.1667, 0.8333, 0.2139], ["Ga", 0.0, 0.0, 0.2139], ["Ga", 0.1667, 0.3333, 0.2139], ["Ga", 0.3333, 0.6667, 0.2139], ["Ga", 0.3333, 0.1667, 0.2139], ["Ga", 0.5, 0.5, 0.2139], ["Ga", 0.6667, 0.8333, 0.2139], ["Ga", 0.5, 0.0, 0.2139], ["Ga", 0.6667, 0.3333, 0.2139], ["Ga", 0.8333, 0.6667, 0.2139], ["Ga", 0.8333, 0.1667, 0.2139], ["N", 0.1667, 0.6667, 0.227], ["N", 0.3333, 1.0, 0.227], ["N", 0.1667, 0.1667, 0.227], ["N", 0.3333, 0.5, 0.227], ["N", 0.5, 0.8333, 0.227], ["N", 0.5, 0.3333, 0.227], ["N", 0.6667, 0.6667, 0.227], ["N", 0.8333, 1.0, 0.227], ["N", 0.6667, 0.1667, 0.227], ["N", 0.8333, 0.5, 0.227], ["N", 0.0, 0.8333, 0.227], ["N", 1.0, 0.3333, 0.227], ["H", 0.3333, 1.0, 0.248], ["H", 0.1667, 0.1667, 0.248], ["H", 0.3333, 0.5, 0.248], ["H", 0.5, 0.8333, 0.248], ["H", 0.6667, 0.6667, 0.248], ["H", 0.6667, 0.1667, 0.248], ["H", 0.8333, 0.5, 0.248], ["H", 0.0, 0.8333, 0.248], ["H", 1.0, 0.3333, 0.248], ["O", 0.6039, 0.9125, 0.6564], ["O", 0.3825, 0.7611, 0.812], ["O", 0.3155, 0.1837, 0.6193], ["Si", 0.973, 0.3627, 0.7318], ["O", 0.1678, 0.2615, 0.9483], ["O", 0.8227, 0.8224, 0.6574], ["O", 0.5044, 0.9468, 0.6124], ["O", 0.296, 0.9991, 0.7035], ["Sn", 0.752, 0.7474, 0.855], ["O", 0.8526, 0.5936, 0.7615], ["O", 0.9681, 0.5129, 0.96], ["O", 0.5106, 0.6472, 0.6641], ["Si", 0.5435, 0.6449, 0.9413], ["O", 0.1818, 0.6745, 0.9081], ["Sn", 0.0591, 0.119, 0.7633], ["O", 0.0893, 0.514, 0.7913], ["O", 0.0093, 0.5249, 0.7331], ["O", 0.6053, 0.7932, 0.961], ["O", 0.0387, 0.5021, 0.6153], ["O", 0.2084, 0.5254, 0.9717], ["O", 0.8478, 0.9547, 0.7549], ["O", 0.8842, 0.9352, 0.8358], ["O", 0.2208, 0.871, 0.6141], ["O", 0.2212, 0.2965, 0.7923], ["O", 0.5092, 0.9564, 0.8634], ["Sn", 0.792, 0.9408, 0.6811], ["O", 0.5263, 0.3904, 0.9148], ["Sn", 0.0308, 0.6507, 0.8821], ["O", 0.3542, 0.5183, 0.8189], ["O", 0.3202, 0.6397, 0.6149], ["O", 0.8424, 0.4493, 0.8274], ["Si", 0.3289, 0.1914, 0.8633], ["O", 0.6908, 0.383, 0.9652], ["O", 0.6093, 0.0245, 0.9706], ["O", 0.1176, 0.7868, 0.754], ["O", 0.6366, 0.51, 0.6651], ["O", 0.2575, 0.7778, 0.6616], ["Sn", 0.674, 0.5951, 0.7704], ["Si", 0.6966, 0.1228, 0.7142], ["O", 0.2124, 0.5104, 0.6578], ["Si", 0.8607, 0.3546, 0.8515], ["O", 0.618, 0.5233, 0.7324], ["O", 0.3534, 0.4482, 0.706], ["Si", 0.1707, 0.491, 0.6249], ["O", 0.9378, 0.7334, 0.8491], ["O", 0.7062, 0.843, 0.8835], ["O", 0.6272, 0.2925, 0.6162], ["Sn", 0.4795, 0.9576, 0.8021], ["O", 0.1739, 0.3578, 0.6132], ["Si", 0.1883, 0.8986, 0.7782], ["O", 0.368, 0.7954, 0.9644], ["O", 0.716, 0.2171, 0.8594], ["Sn", 0.6808, 0.6669, 0.6359], ["O", 0.4191, 0.0372, 0.655], ["Si", 0.4348, 0.6763, 0.831], ["O", 0.5384, 0.9357, 0.9201], ["O", 0.7837, 0.1082, 0.689], ["Sn", 0.0546, 0.3284, 0.8016], ["Si", 0.5268, 0.8905, 0.9511], ["O", 0.3665, 0.3011, 0.8376], ["O", 0.9162, 0.4464, 0.8796], ["Sn", 0.5178, 0.815, 0.8884], ["O", 0.669, 0.0056, 0.7934], ["Sn", 0.0303, 0.604, 0.8181], ["O", 0.9749, 0.3145, 0.8388], ["Sn", 0.0975, 0.9426, 0.7066], ["O", 0.5142, 0.4431, 0.7917], ["Si", 0.8222, 0.5113, 0.9515], ["O", 0.9771, 0.0198, 0.6988], ["O", 0.116, 0.9943, 0.7885], ["Sn", 0.7706, 0.905, 0.7991], ["Si", 0.6899, 0.8701, 0.7408], ["O", 0.4377, 0.2533, 0.6765], ["Si", 0.1608, 0.1005, 0.6367], ["O", 0.4729, 0.5091, 0.9616], ["O", 0.6507, 0.8181, 0.6125], ["O", 0.0355, 0.3414, 0.7034], ["O", 0.818, 0.6505, 0.6141], ["O", 0.6765, 0.7916, 0.7106], ["Si", 0.3728, 0.3875, 0.8098], ["O", 0.678, 0.6573, 0.9255], ["O", 0.5023, 0.1123, 0.8245], ["Sn", 0.1902, 0.357, 0.6833], ["O", 0.4392, 0.6577, 0.9205], ["Si", 0.6472, 0.9618, 0.6242], ["O", 0.512, 0.4936, 0.6164], ["O", 0.5671, 0.1367, 0.7029], ["O", 0.6082, 0.7481, 0.8272], ["O", 0.8031, 0.2619, 0.7313], ["O", 0.6113, 0.7496, 0.7639], ["Sn", 0.4017, 0.7333, 0.6521], ["Si", 0.9794, 0.653, 0.7398], ["Sn", 0.5114, 0.3337, 0.6394], ["O", 0.1683, 0.0797, 0.7382], ["O", 0.159, 0.9718, 0.6559], ["O", 0.4624, 0.1763, 0.8729], ["O", 0.2094, 0.0371, 0.8521], ["Si", 0.4301, 0.107, 0.6856], ["O", 0.8509, 0.6689, 0.9634], ["Si", 0.5493, 0.1151, 0.8564], ["O", 0.3533, 0.1676, 0.9597], ["Sn", 0.178, 0.651, 0.9467], ["O", 0.4036, 0.662, 0.8633], ["O", 0.6831, 0.5638, 0.8743], ["Sn", 0.3407, 0.2778, 0.9297], ["Sn", 0.0549, 0.9176, 0.8289], ["O", 0.9721, 0.7372, 0.7123], ["O", 0.9074, 0.1546, 0.9619], ["O", 0.9944, 0.785, 0.9023], ["O", 0.1576, 0.2052, 0.6593], ["Sn", 0.5558, 0.5604, 0.6984], ["O", 0.1326, 0.8061, 0.8073], ["O", 0.9846, 0.0161, 0.9208], ["Sn", 0.9902, 0.8479, 0.9386], ["O", 0.1338, 0.8098, 0.9598], ["O", 0.6379, 0.9804, 0.7333], ["Si", 0.2638, 0.9113, 0.6452], ["O", 0.0361, 0.0334, 0.6152], ["O", 0.7869, 0.1007, 0.6157], ["Si", 0.6667, 0.5276, 0.9065], ["O", 0.3539, 0.9737, 0.7755], ["O", 0.0334, 0.3005, 0.7563], ["O", 0.9547, 0.1158, 0.797], ["O", 0.7999, 0.5153, 0.9188], ["O", 0.8009, 0.7395, 0.7981], ["O", 0.1473, 0.669, 0.8507], ["O", 0.0185, 0.9922, 0.9681], ["Si", 0.0134, 0.1154, 0.9474], ["O", 0.2698, 0.2274, 0.8913]]}, "definitions": "The barrier for holes is the channel's valence edge less the insulator's, and that for electrons is the insulator's conduction edge less the channel's. By our own rule, the glass's valence edge passes over one filled level for every 20 anions, which in oxides usually puts it 0.2 to 0.7 eV under the highest, and with nitrogen can put it further. Its conduction edge passes over up to as many empty levels that are spread over fewer than ten atoms.", "notes_on_the_results": {"known_limit": "Against 12 measured cases on GaN and SiC, ten of this method's conduction edges were within about 0.8 eV, as often high as low. MgO's was about 3 eV too low, and that of an oxide of Al and Ti 1.5 eV too high. So a change in the barrier for electrons between insulators was no better than predicting none. "}, "run_times": ["r²SCAN and HSE06 on the channel's crystal (4 atoms): 11 s on 16 vCPUs (Intel Xeon).", "melt, quench and vibrations of the glass with PET-MAD, 6 runs (114 atoms): 2,376 to 2,597 s each on 4 vCPUs (AMD EPYC).", "r²SCAN relaxation of the glass in the DFT code, 6 runs (114 atoms): 171 to 1,532 s each on 16 vCPUs (AMD EPYC, Intel Xeon).", "levels of the glass in the DFT code, once with HSE06 and twice with dielectric-dependent PBE0, 6 runs (114 atoms): 334 to 746 s each on 16 vCPUs (AMD EPYC, Intel Xeon).", "melt and quench of the insulator on the channel with PET-MAD, 10 runs (297 atoms): 1,121 to 2,163 s each on 16 vCPUs (AMD EPYC, Intel Xeon).", "r²SCAN relaxation of the stack in the DFT code, 10 runs (387 atoms): 401 to 1,126 s each on 16 vCPUs (AMD EPYC, Intel Xeon)."]}